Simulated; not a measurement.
{"formula": "Nd3WO6(BO3)", "space_group": "P6_3", "property": "effective masses", "method": {"name": "r²SCAN without spin–orbit coupling or phonons, as the bare bands' conductivity masses, averaged over each edge's carriers at 300 K", "program": "Our DFT code and BoltzTraP2 26.3.1"}, "notes": ["A carrier's mass is the harmonic mean over directions.", "The distance to the next band is the least at one k-point, among the states within 0.1 eV of the edge.", "Spin–orbit coupling on its heavy atoms can change the masses markedly.", "Real 4f levels, which are left out, can lie within the gap, and then take the place of a band edge.", "The remaining notes are on the crystal's structure and ground state.", "Nd is calculated as trivalent, with its 4f electrons held in the core, so their moment and levels are left out. Its PAW file is pslibrary's, regenerated with an added f projector that was set by agreement with VASP.", "The gap in r²SCAN is usually too narrow, but the 4f levels that are left out, above all Pr's and Tb's, can really lie inside a wide gap, and make the real one narrower still.", "The ground state's values with spin–orbit coupling are our DFT code's without it, plus the changes that VASP finds in r²SCAN, since our DFT code can't add it with our PAW files that hold 4f electrons in the core."], "caution": "Some of these results are doubtful; see the notes after them.", "structure": {"cell": {"a": 8.709, "c": 5.532}, "sites": [["Nd", "6c", 0.0841, 0.3589, 0], ["W", "2b", "1/3", "2/3", 0.4588], ["B", "2a", 0, 0, 0.3425], ["O", "6c", 0.046, 0.1755, 0.3505], ["O", "6c", 0.1389, 0.621, 0.2329], ["O", "6c", 0.2003, 0.7288, 0.6615]], "relaxed_in": "r²SCAN", "starting_structure": "a calculated one from the Materials Project"}, "values": {"electron_mass_mₑ": 3.3, "electron_masses_by_direction_mₑ": {"in the ab plane": 4.9, "along c": 2.0}, "electron_density_of_states_mass_mₑ": 3.4, "effective_density_of_conduction_states_at_300_K_per_cm3": 1.6e+20, "conduction_bottom_at": "Γ", "distance_to_the_next_conduction_band_eV": 0.15, "hole_mass_mₑ": 4.9, "hole_masses_by_direction_mₑ": {"in the ab plane": 14, "along c": 2.1}, "hole_density_of_states_mass_mₑ": 10, "effective_density_of_valence_states_at_300_K_per_cm3": 8.3e+20, "valence_top_at": "M", "distance_to_the_next_valence_band_eV": 0.0}, "ground_state": {"method": "r²SCAN", "program": "our DFT code", "energy_above_hull_meV_per_atom": 0, "magnetic_order_without_4f_moments": "none"}, "notes_on_the_results": {"notes": ["A check of the slopes at some points suggests that the interpolation makes the holes about 7% too light."], "on_the_method": {"known_error": "We have no test on bands as narrow as its electrons' and holes', whose masses depend strongly on the functional, and whose real carriers often hop as small polarons."}}, "run_times": {"this_property": ["Our DFT code, r²SCAN single point with band energies, 6 runs (28 atoms, 36 k-points): from 15 s (bands at 25 k-points) to 60 s (bands at 320 k-points) on 16 vCPUs (AMD EPYC), summing to 3.4 min.", "Our DFT code, r²SCAN single point with band energies (28 atoms, 36 k-points, bands at 1 k-point): 19 s on 4 vCPUs (AMD EPYC).", "BoltzTraP2, band interpolation and Boltzmann transport (28 atoms, 10 bands, 212 irreducible k-points): 13 s on 4 vCPUs (Intel Xeon).", "Together these used 57 vCPU-minutes."]}}